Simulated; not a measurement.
{"formula": "Tl2AgVBr6", "space_group": "P-1", "property": "effective masses", "method": {"name": "r²SCAN+U+rVV10 without spin–orbit coupling or phonons, as the bare bands' conductivity masses, averaged over each edge's carriers at 300 K", "program": "The DFT code and BoltzTraP2 26.3.1"}, "notes": ["A carrier's mass is the harmonic mean over directions.", "The distance to the next band is the least at one k-point, among the states within 0.1 eV of the edge.", "Spin–orbit coupling on its heavy atoms can change the masses markedly.", "The moments are held in their order, which a real crystal may have lost at 300 K. Another order, even of nearly the same energy, can halve or double a heavy mass.", "Values are capped at 50 mₑ. A heavier mass is only rough, and the interpolation's noise can make it far too light.", "These masses can depend strongly on the U, and with the same U two codes differed by a quarter in one of our tests. Real carriers in such a crystal may hop as small polarons, which are left out.", "The remaining notes are on the crystal's structure and ground state.", "In our tests on five chlorides and bromides, the gap in r²SCAN with a U was up to 1.5 eV too narrow.", "r²SCAN+U+rVV10 can choose the wrong magnetic order, or give one to a crystal that really has none."], "caution": "Some of these results are doubtful; see the notes after them.", "structure": {"cell": {"a": 7.305, "b": 7.27, "c": 7.407, "alpha": 117.47, "beta": 119.58, "gamma": 90.49}, "sites": [["Tl", "2i", 0.2597, 0.7437, 0.4994], ["Ag", "1a", 0, 0, 0], ["V", "1e", 0.5, 0.5, 0], ["Br", "2i", 0.1964, 0.6733, 0.9854], ["Br", "2i", 0.2887, 0.2872, 0.5291], ["Br", "2i", 0.3006, 0.1849, 0.965]], "relaxed_in": "r²SCAN+U+rVV10 (U = 1 eV on V)", "starting_structure": "a calculated one from the Alexandria database"}, "values": {"electron_mass_mₑ": 18, "electron_masses_by_direction_mₑ": {"at 19° from the normal to the bc plane": 9.1, "at 5° from [011]": 23, "at 18° from [1−11]": "over 50"}, "electron_density_of_states_mass_mₑ": 8.5, "effective_density_of_conduction_states_at_300_K_per_cm3": 6.2e+20, "distance_to_the_next_conduction_band_of_its_spin_eV": 0.79, "hole_mass_mₑ": 5.3, "hole_masses_by_direction_mₑ": {"at 18° from a": 3.3, "at 17° from the normal to the ac plane": 6.2, "at 23° from [101]": 9.5}, "hole_density_of_states_mass_mₑ": 8.1, "effective_density_of_valence_states_at_300_K_per_cm3": 5.8e+20, "distance_to_the_next_valence_band_of_its_spin_eV": 0.0}, "ground_state": {"method": "r²SCAN+U+rVV10", "program": "dft", "energy_above_hull_meV_per_atom": 17, "magnetic_order": "antiferromagnetic", "kind_of_order_is_decided_in_this_method": false}, "notes_on_the_results": {"notes": ["Electrons: 9.05 mₑ at 19° from the normal to the bc plane, 23.1 at 5° from [011] and 110 at 18° from [1−11], with a harmonic mean of 18.4. Their density-of-states mass, with all bands and valleys, is 8.52 mₑ. At the edge's own wavevector, the next band of its spin lies 1.22 eV higher. Among the states within 0.1 eV of the edge, that vertical distance falls to about 0.79 eV.", "The gap of these bands, 1.27 eV, is well under HSE06's, 2.27, but HSE06 can overstate the gaps of such compounds, so either may be the nearer.", "The magnetic cell is twice as large as the crystal's primitive cell. That folds the bands, so the next band can be the same one, brought from another wavevector.", "The remaining notes are on the crystal's structure and ground state.", "The magnetic order is undecided, since the lowest states are too close to rank with confidence. The spins lie 7.3 Å or more apart and hardly couple, so they would be paramagnetic at all but the lowest temperatures.", "The gap depends on the order: in r²SCAN+U+rVV10 and on the same k-points, another state, with a net moment of 2.0 μB per formula unit, has a gap that is 0.16 eV narrower."], "on_the_method": {"known_error": "We have no test on magnets or on bands as narrow as its electrons' and holes', whose masses depend strongly on the functional and the U, and whose real carriers often hop as small polarons."}}, "run_times": {"this_property": ["r²SCAN+U+rVV10 single point with band energies, 6 runs (20 atoms, 72 k-points, spin-polarised): from 77 s (bands at 56 k-points) to 6.0 min (bands at 320 k-points) on 16 vCPUs (Intel Xeon), summing to 16 min.", "BoltzTraP2, band interpolation and Boltzmann transport (20 atoms, 14 bands, 667 irreducible k-points): 26 s on 4 vCPUs (AMD EPYC).", "Together these used 4.3 vCPU-hours."]}}